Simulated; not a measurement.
{"formula": "Ti4AsN2", "space_group": "Cmcm", "property": "plasma frequency and Fermi velocity", "method": {"name": "r²SCAN", "program": "The DFT code and BoltzTraP2 26.3.1", "known_error": "In our tests on 28 metals, its plasma frequencies missed the measured ones by 13% in the median and were mostly too high, most of all in the magnets Fe and FeSn, at 1.7 and 2.6 times the measured."}, "notes": ["BoltzTraP2 interpolated the bands from 574 irreducible k-points. The sums over the Fermi surface are at 300 K, without spin–orbit coupling. The plasma frequency is Drude's, unscreened. All electrons are taken to have one mean free path λ, which isn't calculated. Correlations that make electrons heavier are left out."], "values": {"plasma_frequency_eV": 2.91, "rms_fermi_velocity_1e5_m_per_s": 2.97, "resistivity_times_mean_free_path_1e-16_ohm_m2": 19.2, "lowest_plasma_frequency_eV": 1.91, "highest_plasma_frequency_eV": 3.51, "resistivity_times_mean_free_path_along_best_axis_1e-16_ohm_m2": 13.0, "resistivity_times_mean_free_path_along_worst_axis_1e-16_ohm_m2": 37.4}, "structure": {"cell": {"a": 3.24, "b": 10.078, "c": 10.535}, "sites": [["Ti", "4a", 0, 0, 0], ["Ti", "4c", 0, 0.4192, 0.25], ["Ti", "8f", 0, 0.2593, 0.6043], ["As", "4c", 0, 0.1104, 0.25], ["N", "8f", 0, 0.3655, 0.0622]], "relaxed_in": "r²SCAN", "starting_structure": "a calculated one from the Alexandria database"}, "ground_state": {"method": "r²SCAN", "program": "dft", "energy_above_hull_meV_per_atom": 61, "magnetic_order": "none"}, "notes_on_the_results": {"notes": ["The plasma frequency is 3.51 eV along a, 3.06 along c and 1.91 along b, with a root mean square of 2.91. On their own k-mesh, these sums have 0.45 states per eV and atom at the Fermi level.", "The resistivity times λ is 13.0 × 10⁻¹⁶ Ω m² along a, 18.8 along c and 37.4 along b, with a harmonic mean of 19.2."]}, "run_times": {"this_property": ["r²SCAN single point with band energies, 5 runs (14 atoms, 288 k-points): from 9 s (bands at 96 k-points) to 22 s (bands at 320 k-points) on 16 vCPUs (AMD EPYC), summing to 85 s.", "BoltzTraP2, band interpolation and Boltzmann transport, 3 runs (14 atoms): from 3 s (9 bands, 96 irreducible k-points) to 5 s (10 bands, 574 irreducible k-points) on 4 vCPUs (AMD EPYC), summing to 13 s.", "Together these used 24 vCPU-minutes."]}}